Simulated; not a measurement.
{"material": "amorphous SiO₂/largely crystalline HfO₂ with an oxide layer of 75% Ti and 25% Tc", "family": "dipole layers between amorphous silica and largely crystalline hafnia", "design": {"dopant": "Tc", "codopant": "Ti", "share": 75}, "added_cations_1e14_per_cm2": {"Tc": 1.81, "Ti": 5.44}, "method": "Learned potentials made this structure. NEP89 quenched the two films, and PET-MAD relaxed them, and then, with every mass set to 25 u, melted the middle of the stack at 5000 K, held it at 3200 K for 4.5 ps, cooled it to 1400 K in 9 ps and then to 100 K, and relaxed it. r²SCAN at 500 eV (PAW, Γ point, dipole correction) then relaxed it for up to 12 steps, towards 0.12 eV/Å. Atoms tagged 0 stayed where the potentials put them, and those tagged 2 moved as one body. The undoped stacks' and crystalline oxides' values were calculated beforehand in the DFT code, with the same PAW files. A threshold shift is the vacuum step of a blank, which is the same stack with a layer of HfO₂, less this stack's. In trials with Tc alone, no chain of bonds joined the silica to the hafnia in 8 of 11 cells. The shift of such a cell is that of two separate faces with the oxide between them, and not of a bonded gate stack.", "check_against_measurements": "This method missed its check: for six elements, differences between mean shifts were 0.32 V off, where 0.25 was allowed and predicting no change gives 0.44. That supports a large change's direction, and not its size. The other quantities are unchecked. No measured shift was compared for Tc. Measured with Ti alone, in other stacks: about +0.25 V for 1 nm of its oxide (Maeng et al., Applied Physics Letters 96, 082905, 2010).", "limits": "There is no silicon channel, gate metal or fixed charge, and the layer was put at the interface by hand. The potentials have no explicit long-range electrostatics. PET-MAD's energies favour large dipoles more than r²SCAN's do, so it probably exaggerates differences between layers. The slab's free faces can set its gap. The melt's height is fixed by an assumed volume for each oxide, which the added thickness mostly repeats.", "note": "This is one small glass. Its step scatters from glass to glass by 0.6 to 1.2 V, depending on the layer, so only the mean of many is a prediction. A state's shares are as the DFT code divides it among the atoms, and another division would give other shares.", "zero_of_the_shifts": "The blank only adds HfO₂ to HfO₂, which should shift nothing, yet its vacuum step lies 0.26 ± 0.05 V from that of the stack with no layer, for an unknown cause. So the zero of these shifts is unsure by about that much, and those from the blank were mostly more negative than the measured ones.", "threshold_shift_of_all_cells_V": {"mean": -0.349, "standard_error": 0.079, "cells": 114, "mean_from_the_stack_with_no_layer": -0.101}, "left_out_of_the_mean_because": "the gap was under 0.2 eV", "r2SCAN": {"vacuum_step_hafnia_less_silica_eV": -0.104, "slab_gap_eV": 0.056, "highest_filled_state_shares": {"O": 0.95, "Si": 0.0, "Hf": 0.04, "Tc": 0.0, "Ti": 0.01}, "lowest_empty_state_shares": {"O": 0.49, "Si": 0.02, "Hf": 0.0, "Tc": 0.49, "Ti": 0.0}, "threshold_shift_V": -1.191, "largest_force_left_eV_per_angstrom": 0.091, "dopants": {"Tc": {"effective_coordination_number": 4.16, "oxygen_bond_angstrom": 1.744, "share_of_its_oxygens_on_Si": 0.22, "share_of_its_oxygens_on_Hf": 0.44}, "Ti": {"effective_coordination_number": 4.23, "oxygen_bond_angstrom": 1.856, "share_of_its_oxygens_on_Si": 0.32, "share_of_its_oxygens_on_Hf": 0.59}}, "Si_O_Si_bridges": 43, "oxygens_on_one_Si": 10, "O_O_bonds": 0}, "structure_from_the_learned_potentials": {"cell_angstrom": [10.5, 10.5, 30.0], "elements": "O O Si O O O O Si O O O Si O O O Si O Si Si O O O O O O O Si O Si Si O O O Si O O Si O Si O Si O O O O Si O O Si O Si O O O O Si O O Si O O Si Si O O Si Si O Si Si O O O O Hf O O O O O O O O O Hf Hf O Hf Hf O O Hf O Hf O O O Hf O Hf Hf O O O O O O Hf Hf O O O Hf Hf O O Hf O Hf O O Hf O O O Hf O O O O Hf Hf O Hf O O O Hf O O O O Hf Hf Tc O Ti O O O O O Tc O Ti O O O O O O Ti O Ti O O Ti O Ti O O", "tags": "100010011000011001001011001001101010111110011001111100111000010011110011221211122212221211122112112121212221221112121211222212211112221121112121111111111111111111111111111", "positions_angstrom": [[6.375, 9.077, 10.026], [10.329, 9.98, 5.608], [3.38, 1.358, 6.311], [6.757, 5.049, 8.505], [0.642, 9.412, 10.192], [6.169, 8.656, 5.808], [4.841, 9.188, 7.99], [5.608, 7.878, 13.755], [4.485, 8.866, 13.109], [3.032, 5.545, 5.383], [8.821, 7.913, 5.684], [7.364, 7.682, 6.352], [7.902, 3.769, 6.536], [8.176, 7.32, 10.425], [3.001, 2.146, 10.468], [0.332, 0.782, 6.427], [10.494, 8.426, 7.717], [4.112, 2.109, 9.293], [10.331, 9.633, 8.806], [9.469, 2.91, 8.532], [9.102, 4.89, 10.368], [4.723, 3.605, 9.132], [6.11, 4.79, 11.056], [5.104, 0.81, 9.745], [10.488, 4.592, 6.828], [1.016, 7.548, 5.418], [10.066, 3.695, 9.835], [3.54, 8.05, 6.046], [9.413, 3.357, 6.972], [3.335, 9.224, 12.056], [2.046, 4.659, 14.715], [0.295, 0.471, 8.03], [10.247, 2.67, 11.087], [10.304, 8.426, 6.086], [7.194, 7.074, 16.608], [1.853, 0.997, 5.991], [0.499, 8.49, 11.551], [6.998, 8.622, 14.184], [3.426, 1.72, 11.968], [7.006, 4.655, 13.625], [9.413, 2.486, 12.499], [9.912, 2.078, 6.104], [6.963, 6.157, 6.048], [6.97, 2.61, 9.84], [0.904, 4.481, 9.3], [3.625, 4.202, 6.149], [1.872, 6.428, 7.549], [3.165, 0.561, 16.513], [7.716, 8.459, 9.405], [3.82, 9.113, 10.496], [6.225, 4.025, 9.644], [7.356, 0.049, 12.126], [3.558, 1.579, 7.918], [3.666, 2.724, 5.46], [5.01, 1.986, 12.205], [4.979, 9.658, 9.523], [2.932, 0.263, 12.335], [4.324, 0.111, 5.844], [2.386, 6.914, 6.065], [5.187, 4.408, 6.517], [7.48, 7.823, 7.951], [9.208, 6.315, 11.131], [4.714, 9.126, 6.389], [2.556, 3.998, 7.373], [0.175, 6.978, 11.036], [8.623, 4.981, 13.798], [5.959, 5.276, 12.567], [9.657, 3.761, 13.462], [6.7, 4.818, 6.894], [1.29, 4.928, 7.785], [8.859, 6.139, 12.691], [8.766, 9.684, 9.238], [6.484, 5.925, 24.552], [1.233, 8.679, 22.792], [2.946, 3.336, 19.391], [1.225, 5.952, 22.6], [2.973, 9.889, 20.952], [4.384, 1.931, 18.579], [4.564, 9.923, 18.906], [4.737, 8.681, 22.78], [4.736, 0.706, 22.595], [6.484, 0.675, 24.548], [6.617, 9.973, 20.906], [2.981, 5.927, 24.546], [9.986, 9.799, 23.089], [8.232, 1.962, 24.185], [2.941, 4.663, 20.973], [8.232, 7.211, 24.182], [1.111, 0.78, 20.506], [6.211, 4.905, 17.297], [8.119, 3.111, 17.073], [4.733, 1.964, 24.179], [4.732, 3.43, 22.79], [4.765, 0.75, 20.482], [8.504, 0.911, 19.112], [9.983, 8.364, 24.617], [9.774, 7.351, 20.417], [8.36, 2.039, 20.712], [6.481, 8.367, 24.604], [4.626, 5.878, 20.493], [4.733, 7.216, 24.174], [5.949, 6.866, 12.522], [6.481, 3.116, 24.613], [6.425, 5.13, 21.043], [1.229, 3.427, 22.789], [9.98, 5.922, 24.552], [8.239, 8.676, 22.792], [8.29, 9.101, 19.909], [9.978, 4.546, 23.082], [9.98, 3.114, 24.61], [7.92, 3.674, 19.64], [10.299, 2.19, 20.828], [8.299, 5.763, 20.282], [2.98, 4.547, 23.082], [9.991, 9.968, 20.937], [2.987, 8.366, 24.603], [3.033, 8.566, 19.347], [9.987, 0.674, 24.561], [8.519, 1.065, 17.092], [4.436, 4.835, 13.08], [2.981, 3.116, 24.609], [2.986, 9.799, 23.078], [8.239, 0.7, 22.604], [4.734, 5.951, 22.597], [10.059, 4.846, 20.995], [1.232, 1.963, 24.181], [2.988, 0.675, 24.546], [2.866, 7.185, 20.767], [6.353, 1.317, 17.2], [8.18, 9.399, 17.79], [6.269, 3.1, 18.473], [6.483, 4.548, 23.084], [8.23, 3.423, 22.789], [1.23, 7.213, 24.181], [1.686, 5.05, 18.744], [4.199, 3.054, 15.359], [8.231, 5.95, 22.6], [0.947, 6.239, 20.504], [3.085, 7.819, 17.116], [5.559, 9.165, 16.619], [1.229, 0.704, 22.6], [9.632, 1.062, 13.205], [6.49, 9.799, 23.078], [5.169, 6.759, 16.942], [3.368, 3.847, 14.147], [6.21, 2.098, 20.378], [8.082, 5.08, 16.915], [1.339, 7.431, 18.754], [4.965, 7.008, 14.957], [2.974, 1.906, 20.769], [4.698, 4.326, 19.181], [7.809, 2.588, 12.234], [2.013, 6.35, 17.372], [8.268, 10.369, 15.336], [4.784, 0.33, 17.322], [7.271, 7.445, 19.892], [1.481, 2.118, 18.608], [4.65, 7.173, 18.927], [10.464, 0.916, 16.63], [1.967, 8.398, 12.24], [0.853, 6.321, 16.198], [7.299, 8.844, 16.225], [3.46, 5.393, 16.886], [1.544, 0.761, 17.416], [8.94, 5.68, 18.29], [9.828, 8.97, 12.584], [8.556, 10.052, 13.413], [1.536, 10.039, 18.774], [6.642, 1.57, 11.397], [2.581, 2.68, 13.002], [8.903, 5.41, 15.297]]}, "structure_after_r2SCAN": {"cell_angstrom": [10.5, 10.5, 30.0], "elements": "O O Si O O O O Si O O O Si O O O Si O Si Si O O O O O O O Si O Si Si O O O Si O O Si O Si O Si O O O O Si O O Si O Si O O O O Si O O Si O O Si Si O O Si Si O Si Si O O O O Hf O O O O O O O O O Hf Hf O Hf Hf O O Hf O Hf O O O Hf O Hf Hf O O O O O O Hf Hf O O O Hf Hf O O Hf O Hf O O Hf O O O Hf O O O O Hf Hf O Hf O O O Hf O O O O Hf Hf Tc O Ti O O O O O Tc O Ti O O O O O O Ti O Ti O O Ti O Ti O O", "tags": "100010011000011001001011001001101010111110011001111100111000010011110011221211122212221211122112112121212221221112121211222212211112221121112121111111111111111111111111111", "positions_angstrom": [[6.367, 9.086, 10.021], [10.329, 9.98, 5.608], [3.38, 1.358, 6.311], [6.757, 5.049, 8.505], [0.657, 9.434, 10.179], [6.169, 8.656, 5.808], [4.841, 9.188, 7.99], [5.792, 8.135, 13.639], [4.634, 9.073, 12.978], [3.032, 5.545, 5.383], [8.821, 7.913, 5.684], [7.364, 7.682, 6.352], [7.902, 3.769, 6.536], [8.267, 7.423, 10.393], [3.024, 2.154, 10.479], [0.332, 0.782, 6.427], [10.494, 8.426, 7.717], [4.122, 2.11, 9.29], [10.331, 9.633, 8.806], [9.469, 2.91, 8.532], [9.118, 4.993, 10.233], [4.723, 3.605, 9.132], [6.121, 4.873, 11.059], [5.165, 0.858, 9.703], [10.488, 4.592, 6.828], [1.016, 7.548, 5.418], [10.063, 3.75, 9.799], [3.54, 8.05, 6.046], [9.413, 3.357, 6.972], [3.37, 9.367, 12.043], [2.031, 5.082, 14.495], [0.295, 0.471, 8.03], [10.255, 2.81, 11.095], [10.304, 8.426, 6.086], [7.444, 7.522, 16.495], [1.853, 0.997, 5.991], [0.577, 8.524, 11.546], [7.16, 8.92, 14.039], [3.456, 1.813, 12.0], [7.074, 4.824, 13.649], [9.446, 2.6, 12.507], [9.912, 2.078, 6.104], [6.963, 6.157, 6.048], [7.009, 2.686, 9.87], [0.935, 4.484, 9.296], [3.625, 4.202, 6.149], [1.872, 6.428, 7.549], [3.398, 1.07, 16.354], [7.719, 8.514, 9.379], [3.789, 9.27, 10.466], [6.213, 4.066, 9.661], [7.502, 0.165, 11.985], [3.558, 1.579, 7.918], [3.666, 2.724, 5.46], [5.035, 2.052, 12.218], [4.998, 9.714, 9.504], [2.913, 0.381, 12.414], [4.324, 0.111, 5.844], [2.386, 6.914, 6.065], [5.187, 4.408, 6.517], [7.48, 7.823, 7.951], [9.287, 6.382, 11.041], [4.714, 9.126, 6.389], [2.556, 3.998, 7.373], [0.274, 7.009, 11.012], [8.709, 5.123, 13.773], [6.084, 5.456, 12.547], [9.69, 3.842, 13.517], [6.7, 4.818, 6.894], [1.29, 4.928, 7.785], [8.907, 6.174, 12.574], [8.757, 9.742, 9.185], [6.723, 6.566, 24.405], [1.473, 9.32, 22.645], [3.186, 3.942, 19.231], [1.465, 6.592, 22.453], [3.213, 10.505, 20.796], [4.637, 2.464, 18.414], [4.818, 10.456, 18.773], [4.977, 9.322, 22.633], [4.976, 1.347, 22.448], [6.723, 1.316, 24.401], [6.843, 10.565, 20.767], [3.221, 6.567, 24.399], [10.226, 10.44, 22.942], [8.471, 2.603, 24.038], [3.192, 5.278, 20.815], [8.472, 7.852, 24.035], [1.346, 1.398, 20.369], [6.456, 5.374, 17.157], [8.364, 3.59, 16.967], [4.973, 2.604, 24.032], [4.972, 4.07, 22.642], [5.0, 1.322, 20.338], [8.7, 1.491, 18.95], [10.223, 9.004, 24.47], [9.975, 7.988, 20.261], [8.622, 2.603, 20.58], [6.721, 9.007, 24.457], [4.86, 6.462, 20.356], [4.973, 7.857, 24.026], [6.116, 7.042, 12.461], [6.721, 3.757, 24.466], [6.654, 5.714, 20.89], [1.469, 4.068, 22.642], [10.22, 6.563, 24.405], [8.479, 9.317, 22.644], [8.512, 9.637, 19.823], [10.218, 5.186, 22.935], [10.22, 3.755, 24.462], [8.153, 4.252, 19.506], [10.553, 2.828, 20.608], [8.519, 6.336, 20.15], [3.219, 5.188, 22.935], [10.216, 10.625, 20.792], [3.226, 9.006, 24.456], [3.234, 9.167, 19.216], [10.226, 1.314, 24.414], [8.735, 1.548, 16.963], [4.504, 5.087, 13.05], [3.22, 3.756, 24.462], [3.226, 10.439, 22.931], [8.478, 1.341, 22.457], [4.974, 6.592, 22.449], [10.303, 5.479, 20.838], [1.471, 2.603, 24.034], [3.227, 1.315, 24.399], [3.107, 7.811, 20.64], [6.578, 1.808, 17.0], [8.378, 9.915, 17.695], [6.507, 3.605, 18.362], [6.723, 5.188, 22.936], [8.469, 4.063, 22.642], [1.47, 7.854, 24.034], [1.926, 5.673, 18.61], [4.074, 3.492, 15.369], [8.47, 6.591, 22.453], [1.173, 6.865, 20.357], [3.187, 8.432, 16.865], [5.767, 9.603, 16.503], [1.468, 1.345, 22.453], [9.77, 1.159, 13.101], [6.729, 10.439, 22.931], [5.454, 7.185, 16.841], [3.342, 4.18, 14.047], [6.454, 2.663, 20.241], [8.344, 5.541, 16.84], [1.557, 8.035, 18.6], [5.155, 7.326, 14.871], [3.202, 2.519, 20.591], [4.955, 4.881, 19.042], [7.834, 2.706, 12.289], [2.274, 6.938, 17.209], [8.452, 10.703, 15.2], [5.014, 0.843, 17.18], [7.451, 8.004, 19.729], [1.759, 2.744, 18.347], [4.768, 7.686, 18.708], [10.667, 1.42, 16.468], [2.05, 8.469, 12.237], [1.031, 6.823, 16.108], [7.514, 9.305, 16.171], [3.63, 5.906, 16.665], [1.772, 1.329, 17.247], [9.202, 6.239, 18.165], [9.924, 9.015, 12.578], [8.672, 10.171, 13.339], [1.759, 10.654, 18.644], [6.699, 1.667, 11.42], [2.651, 2.894, 12.985], [9.094, 5.751, 15.168]]}, "run_times": ["melt and quench of 2 cells with the learned potential PET-MAD, 64 runs (171 atoms): 2,274 to 5,690 s each on 4 vCPUs (AMD EPYC, Intel Xeon).", "r²SCAN relaxation, 128 runs (171 atoms): 137 to 883 s each on 16 vCPUs (AMD EPYC, Intel Xeon).", "HSE06 single point, 3 runs (171 atoms): 1,009 to 1,162 s each on 16 vCPUs (AMD EPYC)."]}